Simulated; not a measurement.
{"formula": "SrFeNpO5", "space_group": "C2/c", "property": "magnetic ground state among collinear orders", "method": {"name": "r²SCAN+U (U = 2.5 eV on Fe and 1 eV on Np)", "program": "dft", "known_error": "On oxides and halides with a U in our tests, it told rightly whether a magnet has a net moment or is an antiferromagnet in 158 of 184, missed measured ordered moments by 0.3 μB on average, and gave an order to 10 of 11 that really have none."}, "notes": ["The moments are spins alone, and a site's is that within a sphere whose radius is about 0.4 of its atom's shortest bond.", "A label such as O1 counts that element's sites, in the structure's order.", "The values with spin–orbit coupling rest on a further run, with no atom moved and the spins started along c. All the others leave it out. A small change in an actinide's spin doesn't show that the coupling matters little.", "The moments on neptunium are the spins alone, without the orbital moment, which opposes the spin and is usually as large or larger. The real moments on neptunium, and their order, may be quite different, or they may vanish.", "In our tests on oxides, the gap in r²SCAN with a U missed measured ones by 0.5 eV on average, and was about as often too wide as too narrow.", "With spin–orbit coupling a gap in r²SCAN+U is usually too narrow, so it needn't be nearer the real one than the gap without."], "caution": "Some of these results are doubtful; see the notes after them.", "structure": {"cell": {"a": 6.77, "b": 9.786, "c": 7.987, "beta": 112.99}, "sites": [["Sr", "4e", 0, 0.3239, 0.25], ["Fe", "4e", 0, 0.6835, 0.25], ["Np", "4a", 0, 0, 0], ["O", "4e", 0, 0.0712, 0.25], ["O", "8f", 0.0844, 0.1999, 0.5895], ["O", "8f", 0.1863, 0.4592, 0.9162]], "relaxed_in": "r²SCAN+U (U = 2.5 eV on Fe and 1 eV on Np)", "starting_structure": "a calculated one from the Alexandria database"}, "values": {"magnetic_order": "ferromagnetic", "kind_of_order_is_decided_in_this_method": true, "net_moment_μB_per_formula_unit": 5.0, "magnetisation_T": 0.48, "site_moments_μB": {"Fe": 3.29, "Np": 1.1, "O1": -0.05, "O3": -0.03}, "with_spin_orbit": {"sizes_of_spin_moments_μB": {"Fe": 3.29, "Np": 1.01}, "net_spin_moment_μB_per_formula_unit": 4.94}, "without_it_on_the_same_k_points": {"sizes_of_spin_moments_μB": {"Fe": 3.29, "Np": 1.1}, "net_spin_moment_μB_per_formula_unit": 5.0}, "list_of_orders": [{"order": "parallel spins", "energy_meV_per_magnetic_atom": 0}, {"order": "spins opposed in half of the Fe–Np pairs at 3.66 Å, none at 3.68 Å, none of the Np–Np pairs at 3.99 Å and half of the Fe–Fe pairs at 4.31 Å", "energy_meV_per_magnetic_atom": 6.6}, {"order": "spins opposed in 1/4 of the Fe–Np pairs at 3.66 Å, 1/4 at 3.68 Å, half of the Np–Np pairs at 3.99 Å and half of the Fe–Fe pairs at 4.31 Å", "energy_meV_per_magnetic_atom": 6.9}, {"order": "spins opposed in half of the Fe–Np pairs at 3.66 Å, half at 3.68 Å, all of the Np–Np pairs at 3.99 Å and all of the Fe–Fe pairs at 4.31 Å", "energy_meV_per_magnetic_atom": 10.9}, {"order": "Fe opposed to Np (spins opposed in all of the Fe–Np pairs at 3.66 Å, all at 3.68 Å, none of the Np–Np pairs at 3.99 Å and none of the Fe–Fe pairs at 4.31 Å)", "energy_meV_per_magnetic_atom": 28}]}, "ground_state": {"method": "r²SCAN+U", "program": "dft", "energy_above_hull_meV_per_atom": 135}, "notes_on_the_results": {"notes": ["By their coarse meshes of k-points, the list's energies can be several meV off.", "The pairs that O bridges at over 140° are Np–O–Np at 3.99 Å (142°).", "This is the lowest state found from 19 collinear starts. The list's distances and energies, per Fe or Np atom, are from rougher runs with fewer k-points, on the structure relaxed from parallel spins. With the full k-points, and relaxed only where that promised a gain, the best other state lies 6.6 meV per Fe or Np atom higher. The list leaves out further states, from +7.1 up.", "The electrons with a U may settle in several states, and this is the lowest that a search found in this cell."]}}